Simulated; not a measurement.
{"series": "abstraction by a radical, as the reaction changes (crystal: In₀.₅Ga₀.₅P; face: (001)-2×2; cover of the other sites: H; at a surface P atom)", "what_changes": "the reaction", "about": "These values are gathered from the members' own records, and the series may have further members that aren't given here. A pair of members is compared in the methods that have both. The methods disagree on it if two put it in opposite orders, each by more than any stated margin, and it's otherwise too close to tell if one is within that margin. Signs are counted likewise. A percentage is null where the mean size is within the margin. Agreement between methods doesn't show that they're right.", "quantities": [{"quantity": "the adsorption energy, in eV", "methods_and_checks": ["Plane-wave PAW DFT on slabs in the DFT code, with no zero-point terms. A learned potential proposed the structures, r²SCAN+rVV10 converged them, and any other method is a single point on those. This sort of step missed our check against measurements. Against 3 measured activation energies for an H atom to take hydrogen from silicon or diamond, with zero-point terms added and the lowest of our mechanisms for each, r²SCAN+rVV10 was off by 0.15 eV on average (131% of their mean size), and too low in each. Most of that error is diamond's, as silicon has almost no barrier. RPBE has no dispersion term, so can put a state that dispersion binds, as it does a large adsorbed molecule, far too high. The methods' agreement is therefore also counted without it."], "members": [{"member": "CH₃(g) + H* → CH₄(g)", "r²SCAN+rVV10": -0.11, "HSE06-D3(BJ)": -0.15, "rev-vdW-DF2": -0.13, "RPBE": 0.02}, {"member": "H(g) + H* → H₂(g)", "note": "Its own record lists a doubt. In its adsorbed state the surface is already a radical, so the gas has begun to react.", "r²SCAN+rVV10": -0.82, "HSE06-D3(BJ)": -0.58, "rev-vdW-DF2": -1.01, "RPBE": -0.74}], "agreement": {"margin": 0.03, "all methods but RPBE": {"on_each_member's_sign": {"agree": 2, "disagree": 0}, "on_each_pair's_order": {"agree": 1, "disagree": 0}}, "all methods": {"on_each_member's_sign": {"agree": 1, "disagree": 0, "too_close_to_tell": 1}, "on_each_pair's_order": {"agree": 1, "disagree": 0}}, "HSE06-D3(BJ) against r²SCAN+rVV10": {"on_each_member's_sign": {"agree": 2, "disagree": 0}, "on_each_pair's_order": {"agree": 1, "disagree": 0}, "mean_difference": 0.1, "mean_absolute_difference_as_percent_of_the_mean_size": 30.1, "mean_absolute_difference_in_changes_between_members_as_percent_of_their_mean_size": 39.4}, "rev-vdW-DF2 against r²SCAN+rVV10": {"on_each_member's_sign": {"agree": 2, "disagree": 0}, "on_each_pair's_order": {"agree": 1, "disagree": 0}, "mean_difference": -0.105, "mean_absolute_difference_as_percent_of_the_mean_size": 22.6, "mean_absolute_difference_in_changes_between_members_as_percent_of_their_mean_size": 23.9}, "RPBE against r²SCAN+rVV10": {"on_each_member's_sign": {"agree": 1, "disagree": 0, "too_close_to_tell": 1}, "on_each_pair's_order": {"agree": 1, "disagree": 0}, "mean_difference": 0.105, "mean_absolute_difference_as_percent_of_the_mean_size": 22.6, "mean_absolute_difference_in_changes_between_members_as_percent_of_their_mean_size": 7.0}}}, {"quantity": "the reaction energy, in eV", "methods_and_checks": ["Plane-wave PAW DFT on slabs in the DFT code, with no zero-point terms. A learned potential proposed the structures, r²SCAN+rVV10 converged them, and any other method is a single point on those. This sort of step missed our check against measurements. Against 3 measured activation energies for an H atom to take hydrogen from silicon or diamond, with zero-point terms added and the lowest of our mechanisms for each, r²SCAN+rVV10 was off by 0.15 eV on average (131% of their mean size), and too low in each. Most of that error is diamond's, as silicon has almost no barrier. RPBE has no dispersion term, so can put a state that dispersion binds, as it does a large adsorbed molecule, far too high. The methods' agreement is therefore also counted without it."], "members": [{"member": "CH₃(g) + H* → CH₄(g)", "r²SCAN+rVV10": -1.36, "HSE06-D3(BJ)": -1.37, "rev-vdW-DF2": -1.52, "RPBE": -1.48}, {"member": "H(g) + H* → H₂(g)", "note": "Its own record lists a doubt.", "r²SCAN+rVV10": -1.35, "HSE06-D3(BJ)": -1.15, "rev-vdW-DF2": -1.49, "RPBE": -1.4}], "agreement": {"margin": 0.03, "all methods but RPBE": {"on_each_member's_sign": {"agree": 2, "disagree": 0}, "on_each_pair's_order": {"agree": 0, "disagree": 0, "too_close_to_tell": 1}}, "all methods": {"on_each_member's_sign": {"agree": 2, "disagree": 0}, "on_each_pair's_order": {"agree": 0, "disagree": 0, "too_close_to_tell": 1}}, "HSE06-D3(BJ) against r²SCAN+rVV10": {"on_each_member's_sign": {"agree": 2, "disagree": 0}, "on_each_pair's_order": {"agree": 0, "disagree": 0, "too_close_to_tell": 1}, "mean_difference": 0.095, "mean_absolute_difference_as_percent_of_the_mean_size": 7.7, "mean_absolute_difference_in_changes_between_members_as_percent_of_their_mean_size": null}, "rev-vdW-DF2 against r²SCAN+rVV10": {"on_each_member's_sign": {"agree": 2, "disagree": 0}, "on_each_pair's_order": {"agree": 0, "disagree": 0, "too_close_to_tell": 1}, "mean_difference": -0.15, "mean_absolute_difference_as_percent_of_the_mean_size": 11.1, "mean_absolute_difference_in_changes_between_members_as_percent_of_their_mean_size": null}, "RPBE against r²SCAN+rVV10": {"on_each_member's_sign": {"agree": 2, "disagree": 0}, "on_each_pair's_order": {"agree": 0, "disagree": 0, "too_close_to_tell": 1}, "mean_difference": -0.085, "mean_absolute_difference_as_percent_of_the_mean_size": 6.3, "mean_absolute_difference_in_changes_between_members_as_percent_of_their_mean_size": null}}}]}